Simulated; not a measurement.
{"formula": "Tl2MnF5·H2O", "space_group": "Cmcm", "property": "surface energy and band edges", "of": {"face": "(1 1 0)", "termination": "half a plane of Tl, with O at 0.23 Å beneath it as cut"}, "method": {"name": "r²SCAN+U+rVV10 (U = 1.7 eV on Mn) on a slab, with HSE06 for the band edges that are marked so", "program": "dft", "known_error": "Magnets with a gap are untested, and on ten faces of other crystals ionisation energies were on average 0.8 eV too low in r²SCAN and 0.4 eV off in HSE06, and up to 1.7 and 1.1 too low. No slab in those tests had a U."}, "notes": ["The slab was started in the crystal's magnetic order, and no other was tried at the face.", "The moments are sizes, for each element's outermost atoms, however deep those lie. Each is within a sphere whose radius is about 0.4 of its atom's shortest bond, so a change in that bond at the face changes the value by that alone.", "The cut leaves half of one plane on each side, and a face that ends in a whole plane can have very different values.", "The cut breaks 7.9 Tl–F (2.87 Å) and 3.9 Tl–O (2.76 Å) bonds per nm², for the two new faces together.", "In the slab's middle, the orbitals that have a U started from the crystal's own filling. Near its faces they went on from a thinner slab's, which had started from that too. The free atoms were slightly shaken. The outer ions' other fillings weren't searched, and one may lie lower.", "The slab is bare and stoichiometric. A learned potential (PET-OMat) chose its cut and starting positions, from which r²SCAN+U+rVV10 relaxed it, with its middle held. A reconstruction may have been missed.", "The remaining notes are on the crystal's structure and ground state.", "In our tests on five chlorides and bromides, the gap in r²SCAN with a U was up to 1.5 eV too narrow. We have tested no fluoride, whose gap may be several eV too narrow.", "r²SCAN+U+rVV10 can choose the wrong magnetic order, or give one to a crystal that really has none."], "caution": "Some of these results are doubtful; see the notes after them.", "structure": {"cell": {"a": 9.336, "b": 7.719, "c": 8.394}, "sites": [["Tl", "8g", 0.2112, 0.293, 0.25], ["Mn", "4a", 0, 0, 0], ["O", "4c", 0, 0.5426, 0.25], ["H", "8f", 0, 0.3816, 0.6565], ["F", "4c", 0, -0.0048, 0.25], ["F", "8e", 0.1988, 0, 0], ["F", "8f", 0, 0.243, 0.005]], "relaxed_in": "r²SCAN+U+rVV10 (U = 1.7 eV on Mn)", "starting_structure": "a calculated one from the Materials Project", "slab": {"atoms": 66, "thickness_A": 17.8, "surface_cell": {"a": 6.06, "b": 8.39, "gamma": 90.0}}}, "values": {"surface_energy_J_per_m2": 0.28, "ionisation_energy_eV": 6.27, "electron_affinity_eV": 4.19, "ionisation_energy_hse06_eV": 6.8, "electron_affinity_hse06_eV": 3.42, "gap_at_face_eV": 2.08, "tensile_surface_stress_averaged_over_directions_N_per_m": 0.3, "outer_atoms_move_out_from_slab_middle_A": {"Tl": -0.21}, "moment_within_spheres_of_topmost_atoms_μB": {"Mn": 3.28}, "their_moment_within_spheres_in_the_crystal_μB": {"Mn": 3.28}}, "ground_state": {"method": "r²SCAN+U+rVV10", "program": "dft", "energy_above_hull_meV_per_atom": 0, "magnetic_order": "antiferromagnetic"}, "notes_on_the_results": {"notes": ["In HSE06 the crystal and the slab may have their open shells in different states, so its band edges are less sure.", "The values leave out spin–orbit coupling, which takes the crystal's gap from 2.08 to 2.06 eV, and can move both band edges."]}, "run_times": {"this_property": ["The learned potential PET-OMat, first guess at the structure, which DFT may not use (22 atoms): 11 s on 4 vCPUs (AMD EPYC).", "The learned potential PET-OMat, screening and relaxations of candidate slabs, 4 runs (at most 96 atoms): from 2.2 min (1 face) to 15 min (12 faces) on 16 vCPUs, summing to 26 min.", "r²SCAN+U+rVV10 relaxation in a fixed cell, 11 runs (spin-polarised): from 31 s (22 atoms, 60 k-points, 5 steps) to 3.5 min (110 atoms, 6 k-points, cell with vacuum, 6 steps) on 16 vCPUs (AMD EPYC), summing to 19 min.", "r²SCAN+U+rVV10 single point, 21 runs (spin-polarised): from 10 s (22 atoms, 54 k-points) to 15 min (110 atoms, 42 k-points, cell with vacuum) on 16 vCPUs (AMD EPYC), summing to 54 min.", "r²SCAN+U+rVV10 single point with band energies, 5 runs (spin-polarised): from 8 s (22 atoms, 32 k-points, bands at 1 k-point) to 5.2 min (110 atoms, 9 k-points, bands at 17 k-points, cell with vacuum) on 16 vCPUs (AMD EPYC), summing to 16 min.", "HSE06 single point (22 atoms, 32 k-points, spin-polarised): 46 s on 16 vCPUs (AMD EPYC).", "HSE06 single point, unfinished, 2 runs (66 atoms, 4 k-points, spin-polarised, cell with vacuum): 10 to 20 h each on 16 vCPUs (AMD EPYC).", "HSE06 single point (44 atoms, 4 k-points, spin-polarised, cell with vacuum): 25 min on 16 vCPUs (AMD EPYC).", "HSE06 single point (66 atoms, 4 k-points, spin-polarised, cell with vacuum): 76 min on 32 vCPUs (Intel Xeon).", "Together these used 559 vCPU-hours.", "These runs were for 6 cuts of its faces together."]}}